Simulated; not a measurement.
{"step": "Al(CH3)3* + RhCl3* → Al(CH3)3Cl* + RhCl2*", "face": "RhAl(110)", "about": "Part of a network of reactions for the thermal atomic layer deposition of RhAl on itself. The slab was cut from the crystal at rev-vdW-DF2's lattice (a = 2.990 Å), and is 6.4 Å thick, with its lowest 50% of atoms held and Al and Rh outermost. In rev-vdW-DF2 it had the lowest surface energy of 8 endings of 5 low-index faces that aren't polar, each in its smallest cell, at chemical potentials midway between those of the film's equilibria with its two neighbouring solids. In rev-vdW-DF2's tests of this slab with Cl, CO and an adatom, a finer k-mesh than the energies' moved an energy of adsorption by up to 0.04 eV (2.3%), a wider cell (where the site was the same) by 0.009 eV (0.5%), and more held layers by 0.06 eV (3.7%), where the percentages are of those energies' mean size.", "method": "Plane-wave PAW DFT in our DFT code. rev-vdW-DF2 made the structures and vibrations, from starts that learned potentials proposed, and r²SCAN+rVV10, optB88-vdW and RPBE are single points on those structures. optB88-vdW is close kin to rev-vdW-DF2, so their agreement shows little, and RPBE has no dispersion, so it binds large fragments too weakly. A star marks what is adsorbed. Each fragment is alone in its cell on a clean face, where a film that grows is crowded and rough. Energies are electronic, with no zero-point energy unless they say so. The slab is Al32Rh32, with its lowest 32 atoms held, in a cell of 1.01 nm² by 25 Å, with a dipole correction. Its k-mesh is 2×2 shifted for structures and 3×3 for energies, which are extrapolated from a Gaussian smearing of 0.2 eV. Each energy had a search for lower electronic states. rev-vdW-DF2's also tested for a magnet, and the other methods have spin only where it found one. Wavenumbers are with the slab held still, so by the reduced mass the stretch of a bond to one of its atoms is too low, by up to about half where that atom is much the lighter. Reactants and products are each at their lowest found, and apart, from runs that aren't among those timed here. For a metal complex that any cycle doses, a whole silane, H2, O2, O3 and N2O, that is only among the forms in which it lands from the gas. Atoms count as bonded within 1.22 times the sum of their covalent radii plus 0.1 Å, and hollows of different stacking aren't told apart.", "search": "The learned potential PET-MAD began 36 scans and 80 guesses with the bonds half made, and refined the lowest. Another learned potential climbed from 32 copies of the lowest tops. DFT tried 2 of the lowest paths, and a lower one may exist. Moves between sites and conformers are taken to be faster than the step. One calculator jumped between all these structures, which is the likely cause of any warning on its trajectory's energy.", "known_errors": ["Against 15 barriers of small molecules on Ru, Rh, Ir and NiAl, derived from measurements (three are those of functionals that match molecular beams, one of them RPBE), the mean absolute error was 0.41 eV (46% of the mean size) in rev-vdW-DF2, 0.50 (55%) in r²SCAN+rVV10, 0.35 (39%) in optB88-vdW and 0.16 (18%) in RPBE. On average rev-vdW-DF2 put the 7 from the gas 0.56 eV (77%) too low, the 5 splittings on the surface 0.29 eV (31%) too low and the 3 recombinations 0.28 eV (22%) too high. In rev-vdW-DF2, 29 differences between them of over 0.2 eV (0.87 on average) were 58% off, and 86% had the right sign. So rev-vdW-DF2 missed our pass mark (0.2 eV and 25%, with differences under 50% off and 85% right in sign). RPBE met it. Trends between faces are barely tested. No measured case had a halogen, a precursor or a large ligand, or was on Mo or a silicide.", "In all 26 whole reactions that were checked against tabulated enthalpies (of metal halides, carbonyls and RuO₄), all four methods put the way from the gaseous precursor to the film too far uphill, by a mean 1.6 to 1.9 eV a molecule (47% to 57% of the mean size). Their spread doesn't show this error, and how it's shared among the steps is unknown.", "A random 162 steps were searched again on PET-MAD alone, about three times as hard and from another seed. In rev-vdW-DF2 its top was over 0.1 eV lower (about 14% of a typical barrier) in 24, and that much higher in 11. Only 10 of the lower ones were converged saddles that lead to the products, and those were at most 0.5 eV lower.", "As a test of the program alone, VASP made r²SCAN+rVV10 single points on the same structures for 1099 steps of smaller fragments without spin. Its barriers differed from our DFT code's by a mean 0.004 eV (0.6% of their mean size), and by at most 0.03."], "outcome": "The top is a saddle that was converged on DFT's forces, with a negative curvature along its mode. DFT relaxations from its two sides gave the structures before and after it. Those could stop at 0.05 eV/Å, so either may be a shelf and no true minimum.", "top_above_the_reactants_eV": {"rev-vdW-DF2": 0.25, "r²SCAN+rVV10": 0.21, "optB88-vdW": 0.26, "RPBE": 0.37, "range": "0.16 eV, 59% of their mean size (0.05 eV without RPBE)"}, "reaction_energy_eV": {"rev-vdW-DF2": -0.42, "r²SCAN+rVV10": -0.41, "optB88-vdW": -0.43, "RPBE": -0.41, "range": "0.02 eV, 5% of their mean size (0.02 eV without RPBE)", "signs": "agree"}, "rates": {"about": "By transition-state theory, at kT/h over the highest in free energy of the top and the two sides, with no tunnelling, diffusion or count of equivalent paths. Where two fragments meet, a constant is per site, and is to be multiplied by both coverages. The adsorbate's atoms vibrate harmonically on a rigid slab, with imaginary modes and those under 50 cm⁻¹ raised to that, which understates the entropy of what is loosely bound.", "°C": [200, 300, 400], "forward": {"rev-vdW-DF2_zero_point_change_to_the_top_eV": -0.01, "rev-vdW-DF2_prefactor_over_the_top_at_300_°C_per_s": "5.9e+11", "log10_rate_constant_per_s": {"rev-vdW-DF2": [9.3, 9.7, 10.0], "r²SCAN+rVV10": [9.7, 10.0, 10.3], "optB88-vdW": [9.2, 9.6, 9.9], "RPBE": [8.0, 8.6, 9.1], "range": [1.7, 1.4, 1.2], "range_without_RPBE": [0.5, 0.4, 0.4]}}, "backward": {"rev-vdW-DF2_zero_point_change_to_the_top_eV": -0.04, "rev-vdW-DF2_prefactor_over_the_top_at_300_°C_per_s": "1.9e+12", "log10_rate_constant_per_s": {"rev-vdW-DF2": [5.5, 6.7, 7.6], "r²SCAN+rVV10": [6.0, 7.1, 7.9], "optB88-vdW": [5.4, 6.6, 7.4], "RPBE": [4.3, 5.7, 6.7], "range": [1.7, 1.4, 1.2], "range_without_RPBE": [0.6, 0.5, 0.5]}}}, "in_rev-vdW-DF2": {"apart": {"Al(CH3)3*": "Al to 2 Al and 2 Rh; C to 1 Rh", "RhCl3*": "Rh to 2 Al and 1 Rh; Cl to 1 Rh; Cl to 1 Al and 1 Rh (×2)", "Al(CH3)3Cl*": "Al to 2 Al and 1 Rh; C to 1 Al and 1 Rh; H to 1 Al; Cl to 1 Al and 2 Rh", "RhCl2*": "Rh to 2 Al and 2 Rh; Cl to 1 Rh (×2)"}, "along_the_path": {"before": {"eV_against_the_top_on_the_structures_mesh": -0.15, "parting_Rh14–Cl15_Å": 2.32, "forming_Al1–Cl15_Å": 5.7, "bonded": "Al to 1 Al and 2 Rh; C to 1 Rh; C to 1 Al; Rh to 2 Al and 2 Rh; Cl to 1 Al and 1 Rh (×2)"}, "top": {"eV_against_the_top_on_the_structures_mesh": 0.0, "parting_Rh14–Cl15_Å": 2.32, "forming_Al1–Cl15_Å": 5.91, "bonded": "Al to 2 Al and 2 Rh; C to 1 Rh; C to 1 Al; Rh to 2 Al and 2 Rh; Cl to 1 Al and 1 Rh (×2)"}, "after": {"eV_against_the_top_on_the_structures_mesh": -1.27, "parting_Rh14–Cl15_Å": 4.38, "forming_Al1–Cl15_Å": 2.31, "bonded": "Al to 2 Al and 2 Rh; C to 1 Rh; C to 1 Al and 2 Rh; Rh to 2 Al and 2 Rh; Cl to 1 Al; Cl to 1 Al and 1 Rh (×2)"}}, "at_the_top": {"bonds_to_the_slab_Å": {"Al1–Rh(s)": [2.44, 2.61], "Al1–Al(s)": [2.72, 3.12], "C6–Rh(s)": [2.3], "C10–Al(s)": [2.1], "Rh14–Al(s)": [2.42, 2.48], "Rh14–Rh(s)": [2.92, 3.02], "Cl16–Al(s)": [2.53], "Cl16–Rh(s)": [2.57], "Cl17–Rh(s)": [2.56], "Cl17–Al(s)": [2.67]}, "own_bonds_Å": {"Al1–C2": 1.96, "Al1–C6": 2.19, "Rh14–Cl15": 2.32, "Rh14–Cl16": 2.41, "Rh14–Cl17": 2.38}, "bader_charge_e": -1.48, "bader_charges_e": {"Al1": 2.06, "C2": -0.72, "C6": -0.53, "C10": -0.75, "Rh14": -0.28, "Cl15": -0.47, "Cl16": -0.51, "Cl17": -0.47}, "work_function_eV": {"clean": 5.05, "with_it": 5.5}, "d_band_centre_of_the_bonded_atoms_when_clean_eV": -1.61, "largest_move_of_a_slab_atom_Å": 0.25, "wavenumbers_cm-1": "146i 42 45 66 70 75 97 111 119 128 135 149 152 153 186 198 212 213 231 239 255 270 291 316 378 391 495 551 598 632 652 680 701 1179 1184 1209 1331 1347 1376 1392 1397 1427 2663 2878 2885 2931 2975 2990 3003 3017 3032", "structure_Å": "Al1 0.00 0.00 1.93; C2 0.06 0.87 3.68; H3 0.84 1.64 3.70; H4 -0.90 1.37 3.88; H5 0.24 0.16 4.51; C6 -1.31 -1.71 2.33; H7 -1.81 -2.68 2.24; H8 -1.98 -1.07 2.92; H9 -0.42 -1.94 2.95; C10 2.18 -1.46 2.06; H11 2.08 -0.63 2.79; H12 1.94 -2.40 2.58; H13 3.30 -1.50 1.96; Rh14 0.60 4.74 1.85; Cl15 0.22 5.54 3.99; Cl16 -1.63 3.85 2.05; Cl17 2.82 5.55 2.11; Al(s) -2.09 1.11 -0.10; Al(s) 1.45 -1.38 0.10; Rh(s) -1.23 -1.35 0.06; Rh(s) 0.50 1.03 -0.22; Al(s) 1.36 6.00 -0.07; Al(s) -0.29 3.40 -0.05; Rh(s) 2.26 3.48 -0.19; Rh(s) -1.23 5.94 -0.25; Rh(s) -2.94 3.59 -0.15; Rh(s) 3.99 5.88 -0.15"}}, "notes": ["Past the top further bonds part, to give Al(CH3)2Cl* + RhCl2* + CH3*, so the path doesn't end at the equation's products, and any backward rate follows only from detailed balance."], "doubts": ["Some of these results are doubtful; see the notes after them."], "notes_on_the_results": {"doubts": ["Al(CH3)3Cl* has a pose 0.47 eV lower in rev-vdW-DF2 that counts as broken, though its Al–C distance is only 2.76 Å, so its energy depends on where a bond is taken to end."]}, "run_times": ["a search for a fragment's poses with the learned potential PET-MAD (77 atoms): 638 s on 16 vCPUs (Intel Xeon).", "a search for a step's saddles with the learned potential PET-MAD (81 atoms): 3,279 s on 16 vCPUs (AMD EPYC).", "rev-vdW-DF2 search for a saddle and its ends in our DFT code, with the learned potential PET-MAD choosing the steps, 2 runs (81 atoms): 734 to 4,835 s each on 16 vCPUs (Intel Xeon).", "rev-vdW-DF2 relaxation of a slab in our DFT code (64 atoms): 21 s on 16 vCPUs (AMD EPYC).", "rev-vdW-DF2 single point on a slab in our DFT code, with a search for lower electronic states, 3 runs (64 to 81 atoms): 12 to 240 s each on 16 vCPUs (AMD EPYC).", "r²SCAN+rVV10 single point on a slab in our DFT code, with a search for lower electronic states, 2 runs (64 to 81 atoms): 72 to 353 s each on 16 vCPUs (AMD EPYC).", "optB88-vdW single point on a slab in our DFT code, with a search for lower electronic states, 2 runs (64 to 81 atoms): 21 to 42 s each on 16 vCPUs (AMD EPYC).", "RPBE single point on a slab in our DFT code, with a search for lower electronic states, 2 runs (64 to 81 atoms): 18 to 28 s each on 16 vCPUs (AMD EPYC).", "searches for saddles and their ends with a learned potential, and not DFT (81 atoms): 11 s on one shared H100.", "rev-vdW-DF2 relaxation of a held top in our DFT code, with the learned potential PET-MAD choosing the steps (81 atoms): 159 s on 16 vCPUs (Intel Xeon).", "rev-vdW-DF2 force constants of an adsorbate by finite differences in our DFT code, 3 runs (81 atoms): 369 to 556 s each on 16 vCPUs (AMD EPYC, Intel Xeon)."]}